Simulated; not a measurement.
{"formula": "SrFeAl3", "space_group": "Pm-3m", "property": "relaxed structure and formation energy", "method": {"name": "r²SCAN", "program": "dft", "known_error": "On magnetic metals in our tests, it missed measured formation enthalpies by 0.08 eV per atom and volumes by 2% on average. Its competing phases and elements may have used any of our builds. Put on one zero, their energies agreed within 0.13 meV per atom in nine of ten, but about one magnetic run in fifty ended in another state."}, "notes": ["A learned potential took the relaxation's first steps, and DFT finished it. No distortion of lower symmetry was looked for, except any that an order of spins or orbitals brings, so the crystal may be unstable against one.", "The hull is built from a list of measured and predicted phases of these elements, in the same method. Most of those were relaxed by a learned potential and then loosely by DFT, which in a few left the potential's cell as it was.", "In our tests the cohesive energies of 22 transition metals missed by 0.4 eV per atom on average, and a compound carries its elements' errors in proportion.", "The states at the Fermi level are averaged over about 0.1 eV.", "Our list of phases has no other structure of this formula, so none was compared.", "r²SCAN puts the magnetic metals Cr, Fe and Co too low in energy beside many of their compounds, so one that has been made can seem unstable, most of all where that element is among its competing phases. In our tests, the formation energies of CoSb, Co₂P, Zr₂Co, HfCo₂, FeGe, FeSi and Cr₃Si lay about 0.1 to 0.2 eV per atom above measured ones, but those of Pt's alloys with Cr or Fe (CrPt₃, FePt, FePt₃ and Fe₃Pt) lay about as far below.", "r²SCAN can give a metal moments that are too large, or that the real one lacks, and can choose the wrong order."], "values": {"formation_energy_eV_per_atom": -0.181, "energy_above_hull_meV_per_atom": 96, "cohesive_energy_eV_per_atom": 3.63, "band_gap_eV": 0.0, "states_at_fermi_level_per_eV_per_atom": 0.2, "unenhanced_sommerfeld_coefficient_mJ_per_K2_per_mol_of_atoms": 0.47, "density_g_per_cm3": 3.77, "volume_Å3_per_atom": 19.75, "magnetic_order": "ferromagnetic", "kind_of_order_is_decided_in_this_method": true, "net_moment_μB_per_formula_unit": 0.91, "dimensions_of_bonding": 3, "is_polar": false, "nearest_neighbours_Å": {"Fe–Al": 2.31, "Sr–Al": 3.27}, "neighbours": {"Sr": "12 Al at 3.27 Å [cuboctahedron]", "Fe": "6 Al at 2.31 Å [octahedron]", "Al": "2 Fe at 2.31 Å (180° apart), 4 Sr at 3.27 Å and 8 Al at 3.27 Å"}, "lowest_mixture_of_other_formulas": [{"formula": "SrAl2", "space_group": "Imma", "share_of_atoms": 0.6, "formation_energy_eV_per_atom": -0.3, "structure_is_from": "the Materials Project"}, {"formula": "Fe3Al4", "space_group": "C2/m", "share_of_atoms": 0.28, "formation_energy_eV_per_atom": -0.251, "structure_is_by_analogy": true}, {"formula": "Fe2Al", "space_group": "P-3m1", "share_of_atoms": 0.12, "formation_energy_eV_per_atom": -0.227, "structure_is_from": "Alexandria"}], "energy_above_that_mixture_meV_per_atom": 96}, "structure": {"cell": {"a": 4.622}, "sites": [["Sr", "1a", 0, 0, 0], ["Fe", "1b", 0.5, 0.5, 0.5], ["Al", "3c", 0, 0.5, 0.5]], "relaxed_in": "r²SCAN", "before_relaxation": {"source": "a calculated one from the Alexandria database", "space_group": "Pm-3m", "cell": {"a": 4.631}, "sites": [["Sr", "1a", 0, 0, 0], ["Fe", "1b", 0.5, 0.5, 0.5], ["Al", "3c", 0, 0.5, 0.5]]}}, "notes_on_the_results": {"notes": ["The formation energy is relative to fcc Sr (ferromagnetic in r²SCAN, unlike the real metal; the moments lower that metal by about 8 meV per Sr atom), ferromagnetic bcc Fe and fcc Al.", "It has no gap, as the valence and conduction bands overlap, by at least 0.68 eV."]}, "run_times": {"relaxation_and_ground_state": ["The learned potential PET-OMat, first guess at the structure, which DFT may not use (5 atoms): 9 s on 4 vCPUs (AMD EPYC).", "r²SCAN single point, 16 runs: from 5 s (5 atoms, 500 k-points, light settings) to 13 s (10 atoms, 432 k-points, spin-polarised) on 4 vCPUs (AMD EPYC), summing to 2.3 min.", "r²SCAN single point (20 atoms, 256 k-points, spin-polarised, light settings): 13 s on 16 vCPUs (AMD EPYC).", "r²SCAN relaxation (5 atoms, 500 k-points, spin-polarised, 4 steps): 8 s on 4 vCPUs (AMD EPYC).", "r²SCAN relaxation, 2 runs (10 atoms, 6×6×6 k-mesh, spin-polarised, 5 steps): 8 to 9 s each on 16 vCPUs (AMD EPYC).", "r²SCAN single point with band energies, 3 runs (5 atoms, 864 k-points, spin-polarised): from 7 s (bands at 6 k-points) to 13 s (bands at 85 k-points) on 4 vCPUs (AMD EPYC), summing to 30 s.", "r²SCAN single point with band energies (5 atoms, 864 k-points, bands at 289 k-points, spin-polarised): 8 s on 16 vCPUs (AMD EPYC).", "Together these used 23 vCPU-minutes."]}}